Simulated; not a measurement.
{"formula": "ScTaO4", "space_group": "P2/c", "property": "point defect", "of": {"defect": "N on O's site", "site": ["O", "4g", 0.2824, 0.3932, 0.0646]}, "method": {"name": "HSE06 supercell at one k-point, with the atoms relaxed from where r²SCAN left them after a search in PBEsol, and corrected for its size, with r²SCAN's changes of energy in a larger supercell of 240 atoms", "program": "VASP 6.6.1, with our DFT code for the band gap and the permittivities, and pydefect 0.10.1 for the correction", "known_error": "Only two deep acceptors' levels were checked, which were 0.06 and 0.13 eV deeper than measured; those tests had no larger supercell and no relaxation in the hybrid."}, "notes": ["In such a compound of Ta, HSE06's gap may be too wide as well as too narrow, and the levels' depths err with it.", "The remaining notes are on the crystal's structure and ground state.", "In a wide-gap oxide of Ti, V, Nb, Ta, Mo or W, the gap in r²SCAN is typically 0 to 15% below the measured edge of absorption, by our tests."], "caution": "Some of these results are doubtful; see the notes after them.", "structure": {"cell": {"a": 4.806, "b": 5.69, "c": 5.111, "beta": 91.41}, "sites": [["Sc", "2e", 0, 0.177, 0.25], ["Ta", "2f", 0.5, 0.6777, 0.25], ["O", "4g", 0.2358, 0.1159, 0.5944], ["O", "4g", 0.2824, 0.3932, 0.0646]], "relaxed_in": "r²SCAN", "starting_structure": "a calculated one from the Materials Project"}, "values": {"host_band_gap_eV": 5.82, "stable_charges": null, "transition_levels": [{"charges": "+3/0", "above_valence_band_eV": null, "below_conduction_band_eV": null}, {"charges": "0/-1", "above_valence_band_eV": 2.17, "below_conduction_band_eV": 3.65}], "capture_of_a_carrier": {"charge_before": 0, "captures": "electron", "zero_phonon_line_eV": 3.65, "relaxation_energy_eV": 1.25, "mean_phonon_energy_meV": 59, "huang_rhys_factor": 21.2, "classical_barrier_to_nonradiative_capture_eV": 1.15, "emission_peak_if_radiative_eV": 2.4, "emission_width_at_300_K_eV": 0.71}}, "ground_state": {"method": "r²SCAN", "program": "our DFT code", "energy_above_hull_meV_per_atom": 0, "magnetic_order": "none"}, "notes_on_the_results": {"notes": ["Charges from +3 to −1 were calculated, in a supercell of 96 atoms whose images lie 11.2 Å apart. There, at one mean-value k-point, away from Γ, VASP relaxed 75 defect structures with PBEsol, and then, with r²SCAN, the best at each charge that the defect held. A relaxation stops, often at its first step in the second functional, once it is predicted to gain under 4 meV more in the first or 8 meV in the second, and that gain is counted. One that runs out of steps may have up to 50 meV left. The size correction (after Kumagai and Oba) uses a static permittivity of 19 to 28 by axis. Each of two sites of O had its own search through the charges. The numbers here are for the site O2, on which the defect costs least in r²SCAN, to within 0.05 eV, at a charge of 0.", "VASP then relaxed the perfect cell and five of the defect's structures in HSE06, on the same lattice. The perfect cell's atoms moved by up to 0.01 Å, which gained 0.06 eV, and the defect's structures were given the same moves beforehand. The valence-band top is the perfect cell's highest level, moved by r²SCAN's step from its k-point to the true top. The gap of 5.82 eV is HSE06's by our DFT code on r²SCAN's structure, plus the 0.02 eV by which relaxing widened it at the cell's k-point. These values leave out spin–orbit coupling, which hardly changes the ground state's gap.", "The study in r²SCAN has these doubts. The closed shell at a charge of +1 came out unstable beside a stable open one, from whose structure it wasn't started. So a lower form or spin of it may have been missed, and its energy and levels aren't settled. The hybrid started only from its structures, so a level beside a charge of +1 isn't settled here either.", "With r²SCAN, VASP also relaxed the states that are stable or nearly so in a larger supercell, of 240 atoms whose images lie 15.4 Å apart, and corrected them likewise. That changed their energies by −0.04 eV at +3, −0.02 eV at +2, −0.01 eV at +1, 0.00 eV at 0 and +0.02 eV at −1. HSE06 wasn't run in that cell, and its energies at those charges are given the same changes.", "As the Fermi level rises through the gap, the defect's charge seems to go from +3 to 0, then −1. (+3/0) isn't settled, and came out 1.86 eV above the valence-band top and 3.96 eV below the conduction-band bottom. It takes more than one electron at once (negative U), and there the charge +2 lies 0.43 eV higher and +1 lies 0.06 eV higher. (0/−1) lies 2.17 eV above the valence-band top and 3.65 eV below the conduction-band bottom.", "Counting from the valence-band top, the study from r²SCAN's energies, in HSE06's gap of 5.80 eV on r²SCAN's structure, has (+3/0) at 1.67 eV; (0/−1) at 2.15 eV. Not all of that study's levels are settled.", "At a charge of −1, it has 2 Ta at 1.92 to 2.02 Å and 1 Sc at 2.08 Å, where O had 2 Ta at 1.97 to 2.13 Å and 1 Sc at 2.08 Å. At a charge of 0, with one unpaired electron and 73% of the atoms' spin on one N, it has 2 Ta at 2.06 to 2.14 Å and 1 Sc at 2.14 Å, where O had 2 Ta at 1.97 to 2.13 Å and 1 Sc at 2.08 Å. At a charge of +3, it has 2 O at 1.43 Å and 1 Ta at 2.15 Å, where O had 2 Ta at 1.97 to 2.13 Å and 1 Sc at 2.08 Å (of which 1 Sc is now 3.86 Å away and 1 Ta is now 2.36 Å away), and lies 1.6 Å off the site, and one Ta atom has moved 1.0 Å away from the defect's site.", "At a charge of +1 it can rearrange, but the best such structure that was found misses being stable by 0.06 eV where it comes nearest: it has 1 O at 1.52 Å, 2 Ta at 2.10 to 2.17 Å and 1 Sc at 2.22 Å, where O had 2 Ta at 1.97 to 2.13 Å and 1 Sc at 2.08 Å, and lies 0.7 Å off the site, and one O atom has moved 0.7 Å towards the defect's site.", "The defect's own relaxation in HSE06 gained 0.03 eV at +3, 0.02 eV at +2, 0.01 eV at +1, 0.01 eV at 0 and 0.00 eV at −1.", "At a charge of 0 the defect can capture an electron from the conduction-band bottom, which frees 3.65 eV. The atoms then move, by 2.7 amu^½ Å in mass-weighted distance, and give 1.25 eV to phonons, so the emission peaks at 2.40 eV. Of that relaxation, 0.33 eV is the correction for the cell's size, mostly for the ions' polarisation beyond it. The motion and its forces are only those within the cell. By the forces that set off that motion, the phonons' mean energy is 59 meV, and so the Huang–Rhys factor is 21. That makes the band 0.64 eV wide at half its height in the cold, and 0.71 eV at 300 K. The two states' parabolas cross 1.1 eV up, which is the classical barrier to capture without light. Any error in HSE06's gap passes into these energies. Stiff modes rule the phonons' mean energy, so the Huang–Rhys factor is a lower bound. In our one test, HSE06 put the emission of C in GaN 0.6 eV too low.", "The levels on the other site are only for information, and are from r²SCAN's energies in the first supercell, counted from HSE06's valence-band top. On O1 it costs 0.20 eV more in mid-gap, and has (+3/+2) at 1.59 eV; (+2/0) at 1.75 eV; (0/−1) at 2.24 eV.", "No charge more positive than +3 was calculated, though it may reach one, so a level may be missing. Only the nearest neighbours are listed, so longer bonds may be left out. An element's sites are numbered in the order in which the structure lists them.", "The remaining notes are on the crystal's structure and ground state.", "Learned potentials relaxed some other structures of this formula and put them higher, and DFT didn't calculate them, so one may still be lower."]}, "run_times": {"this_property": ["Our DFT code, r²SCAN single point (12 atoms, 72 k-points): 14 s on 4 vCPUs (AMD EPYC 7R43).", "Our DFT code, HSE06 single point with band energies (12 atoms, 40 k-points, bands at 13 k-points): 68 s on 16 vCPUs (AMD EPYC).", "Our DFT code, r²SCAN single point with band energies (12 atoms, 144 k-points, bands at 4 k-points): 10 s on 4 vCPUs (AMD EPYC).", "Our DFT code, r²SCAN DFPT Γ-point phonons, permittivity and Born charges with their ground state (12 atoms, 72 k-points, further k-points of its own for the field's response): 18 s on 16 vCPUs (AMD EPYC).", "pydefect, finite-size charge corrections, 87 runs: 1 to 6 s each on 4 vCPUs, summing to 3.5 min.", "Its runs, timed or not, include those on the perfect crystal, and the semilocal search for the defect's structures."]}}